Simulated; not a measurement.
{"formula": "Mn2Co3Ga", "space_group": "Cmmm", "property": "relaxed structure and formation energy", "method": {"name": "r²SCAN", "program": "dft", "known_error": "On magnetic metals in our tests, it missed measured formation enthalpies by 0.08 eV per atom and volumes by 2% on average. Its competing phases and elements may have used one too. Put on one zero, their energies agreed within 0.13 meV per atom in nine of ten, but about one magnetic run in fifty ended in another state."}, "notes": ["A learned potential took the relaxation's first steps, and DFT finished it. No distortion of lower symmetry was looked for, except any that an order of spins or orbitals brings, so the crystal may be unstable against one.", "The hull is built from a list of measured and predicted phases of these elements, in the same method. Most of those were relaxed by a learned potential and then loosely by DFT, which in a few left the potential's cell as it was.", "In our tests the cohesive energies of 22 transition metals missed by 0.4 eV per atom on average, and a compound carries its elements' errors in proportion.", "The states at the Fermi level are averaged over about 0.1 eV.", "A label such as Mn1 counts that element's sites, in the structure's order.", "The formation energy is relative to antiferromagnetic δ-Mn (lower in r²SCAN than its usual form), ferromagnetic fcc Co (lower in r²SCAN than its usual form) and α-Ga.", "r²SCAN puts the magnetic metals Cr, Fe and Co too low in energy beside many of their compounds, so one that has been made can seem unstable, most of all where that element is among its competing phases. In our tests, the formation energies of CoSb, Co₂P, Zr₂Co, HfCo₂, FeGe, FeSi and Cr₃Si lay about 0.1 to 0.2 eV per atom above measured ones, but those of Pt's alloys with Cr or Fe (CrPt₃, FePt, FePt₃ and Fe₃Pt) lay about as far below.", "r²SCAN can give a metal moments that are too large, or that the real one lacks, and can choose the wrong order.", "r²SCAN's large moments on Mn made several metals' volumes over 5% too large in our tests."], "values": {"formation_energy_eV_per_atom": -0.168, "energy_above_hull_meV_per_atom": 45, "cohesive_energy_eV_per_atom": 4.08, "band_gap_eV": 0.0, "states_at_fermi_level_per_eV_per_atom": 0.43, "unenhanced_sommerfeld_coefficient_mJ_per_K2_per_mol_of_atoms": 1.01, "density_g_per_cm3": 8.36, "volume_Å3_per_atom": 11.8, "magnetic_order": "antiferromagnetic", "kind_of_order_is_decided_in_this_method": true, "net_moment_μB_per_formula_unit": 0.0, "dimensions_of_bonding": 3, "is_polar": false, "nearest_neighbours_Å": {"Mn–Co": 2.43, "Co–Ga": 2.44}, "neighbours": {"Mn1": "8 Co (4 at 2.46 and 4 at 2.51 Å) and 6 Mn (4 at 2.82 and 2 at 2.91 Å)", "Mn2": "8 Co (4 at 2.50 and 4 at 2.52 Å), 4 Ga at 2.79 Å and 2 Mn at 2.91 Å", "Mn3": "8 Co (2 at 2.43, 4 at 2.48 and 2 at 2.49 Å), 4 Mn (2 at 2.82 and 2 at 2.92 Å) and 2 Ga at 2.91 Å", "Co1": "6 Mn (2 at 2.43, 2 at 2.46 and 2 at 2.50 Å), 2 Ga at 2.44 Å and 5 Co (1 at 2.84 and 4 at 2.87 Å)", "Co2": "5 Mn at 2.48 to 2.52 Å, 3 Ga (2 at 2.49 and 1 at 2.54 Å) and 6 Co at 2.80 to 2.93 Å", "Ga": "8 Co (2 at 2.44, 4 at 2.49 and 2 at 2.54 Å) and 4 Mn (2 at 2.79 and 2 at 2.91 Å)"}, "shortest_distances_of_other_pairs_Å": {"Ga–Ga": 2.97}, "lowest_mixture_of_other_formulas": [{"formula": "Mn4Co11Ga5", "space_group": "R-3m", "share_of_atoms": 0.667, "formation_energy_eV_per_atom": -0.213, "structure_is_by_analogy": true}, {"formula": "Mn2Co", "space_group": "I4/mmm", "share_of_atoms": 0.267, "formation_energy_eV_per_atom": -0.227, "structure_is_from": "our own calculations"}, {"formula": "MnCo2", "space_group": "Cmmm", "share_of_atoms": 0.067, "formation_energy_eV_per_atom": -0.151, "structure_is_from": "our own calculations"}], "energy_above_that_mixture_meV_per_atom": 45}, "structure": {"cell": {"a": 4.021, "b": 12.115, "c": 5.814}, "sites": [["Mn", "2a", 0, 0, 0], ["Mn", "2d", 0, 0, 0.5], ["Mn", "4i", 0, 0.3373, 0], ["Co", "4l", 0, 0.5, 0.2441], ["Co", "8n", 0, 0.1696, 0.2482], ["Ga", "4j", 0, 0.3404, 0.5]], "relaxed_in": "r²SCAN", "before_relaxation": {"source": "a calculated one from the Alexandria database", "space_group": "Cmmm", "cell": {"a": 4.037, "b": 12.13, "c": 5.72}, "sites": [["Mn", "2a", 0, 0, 0], ["Mn", "2d", 0, 0, 0.5], ["Mn", "4i", 0, 0.3334, 0], ["Co", "4l", 0, 0.5, 0.241], ["Co", "8n", 0, 0.1663, 0.2424], ["Ga", "4j", 0, 0.3377, 0.5]]}}, "notes_on_the_results": {"notes": ["Another structure of this formula, one built by analogy with a form of Fe₂Co₃Ga, in space group P-3m1, lies 20 meV per atom below the crystal. That structure has a formation energy of −0.188 eV per atom and 11.8 Å³ per atom, and is listed with 12 atoms in its primitive cell. On its own mesh of k-points, that structure's gap is zero in r²SCAN.", "The relaxed crystal is itself among the listed phases, one from Alexandria."]}, "run_times": {"relaxation_and_ground_state": ["The learned potential PET-OMat, first guess at the structure, which DFT may not use (12 atoms): 6 s on 4 vCPUs (Intel Xeon).", "r²SCAN single point, 27 runs (spin-polarised): from 23 s (12 atoms, 72 k-points) to 2.4 min (48 atoms, 96 k-points, light settings) on 4 vCPUs, summing to 23 min.", "r²SCAN single point, 4 runs (spin-polarised): from 14 s (12 atoms, 576 k-points) to 29 s (24 atoms, 210 k-points, light settings) on 16 vCPUs, summing to 96 s.", "r²SCAN relaxation (12 atoms, 270 k-points, spin-polarised, 13 steps): 34 s on 16 vCPUs (AMD EPYC).", "r²SCAN relaxation, 3 runs (spin-polarised): from 44 s (24 atoms, 140 k-points, 6 steps) to 92 s (12 atoms, 270 k-points, 8 steps) on 4 vCPUs, summing to 3.2 min.", "r²SCAN single point, with its SCF unconverged, 27 runs (spin-polarised, light settings): from 4.0 min to 25 min (both of those: 12 atoms, 320 k-points) on 4 vCPUs, summing to 5.8 h.", "r²SCAN single point, 31 runs (spin-polarised, light settings): from 67 s to 8.4 min (both of those: 12 atoms, 320 k-points) on 16 vCPUs, summing to 1.8 h.", "r²SCAN single point, 14 runs (spin-polarised, light settings): from 1.9 min to 9.2 min (both of those: 12 atoms, 320 k-points) on 4 vCPUs, summing to 65 min.", "r²SCAN single point, 10 runs (12 atoms, 320 k-points, spin-polarised, light settings): 51 s to 2.1 min each on one H100 GPU, summing to 14 min.", "r²SCAN single point with band energies (24 atoms, 288 k-points, bands at 156 k-points, spin-polarised): 1.7 min on 16 vCPUs (Intel Xeon).", "Together these used 59 vCPU-hours and 14 min of an H100."]}}